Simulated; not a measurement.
{"formula": "YScIrZn", "space_group": "F-43m", "property": "orbital make-up of the electronic states", "method": {"name": "r²SCAN, with Löwdin's projections of the states", "program": "our DFT code", "known_error": "In our tests on 61 crystals, our DFT code and VASP agreed within 0.05 eV on a centre and 1 point on a share nine times in ten, but another choice of orbitals often changes a share by 10 to 60% of itself, and typically moves a centre by 0.1 eV, or by 0.3 for an early metal's d and 0.7 for a metal's p."}, "notes": ["Our DFT code projects the states on free atoms' orbitals, made orthogonal by Löwdin's method, and our own script averages over energy, so counts and shares are approximate.", "A shell's centre is the mean energy of the middle 80% of its filled states, over all its element's atoms, and its marks are the means around their 10% and 90% points. Its count includes its share of the bonds, so a formally empty shell has one too.", "In our tests against measurement (in arXiv:1505.05245 and arXiv:2007.11150), r²SCAN put the d states of Zn and Cd 1.6 to 3.2 eV too high.", "Energies are from the Fermi level, and states are counted down to −12 eV, or −17 for Y 4d, Sc 3d and Zn 3d. A shell may have gaps between its marks, so its centre is a mean and needn't be a level. Weight in a distant band can pull a mark far out, and the centre too.", "Densities of states are of both spins, and are converged to about 5%, except beside narrow peaks and in dips. Those at the Fermi level are averaged over about 0.1 eV, so beside a steep edge they take in its tail.", "The rest of the states lies in shells that aren't named, such as most elements' outer s, or in no orbital, as between the atoms. Most metals' empty p shells aren't projected on, so their neighbours' counts and shares take in part of that weight.", "The d shells of Y and Sc are wide enough to take in part of the neighbours' states, so their weight in the filled states and at the Fermi level can be too high.", "These states are calculated without spin–orbit coupling, which would split Ir 5d."], "values": {"filled_shells": {"Y 4d": {"electrons_per_atom": 2.5, "centre_eV": -2.47, "lower_mark_eV": -4.9, "upper_mark_eV": -0.4}, "Sc 3d": {"electrons_per_atom": 1.9, "centre_eV": -2.1, "lower_mark_eV": -4.4, "upper_mark_eV": -0.3}, "Ir 5d": {"electrons_per_atom": 8.1, "centre_eV": -2.66, "lower_mark_eV": -3.4, "upper_mark_eV": -1.7}, "Zn 3d": {"electrons_per_atom": 9.9, "centre_eV": -7.5, "lower_mark_eV": -7.5, "upper_mark_eV": -7.4}}, "states_at_the_fermi_level_per_eV_per_atom": 0.53, "mean_states_per_eV_per_atom_in_ranges_from_the_fermi_level": {"−1.5 to 0 eV": 0.5, "−0.3 to 0 eV": 0.56, "0 to 0.3 eV": 0.51, "0 to 1.5 eV": 0.67}, "shares_at_the_fermi_level_percent": {"Y 4d": 27, "Sc 3d": 25, "Ir 5d": 14, "Zn 3d": 1, "the rest": 33}, "states_at_the_fermi_level_per_eV_per_atom_of_its_element": {"Y 4d": 0.57, "Sc 3d": 0.54, "Ir 5d": 0.3, "Zn 3d": 0.013}}, "structure": {"cell": {"a": 6.745}, "sites": [["Y", "4a", 0, 0, 0], ["Sc", "4b", 0.5, 0.5, 0.5], ["Ir", "4c", 0.25, 0.25, 0.25], ["Zn", "4d", 0.75, 0.75, 0.75]], "relaxed_in": "r²SCAN", "starting_structure": "a calculated one from the Alexandria database"}, "ground_state": {"method": "r²SCAN", "program": "our DFT code", "energy_above_hull_meV_per_atom": 85, "magnetic_order": "none"}, "notes_on_the_results": {"notes": ["Within 1.5 eV of the Fermi level the density of states, per eV and atom and averaged over about 0.1 eV, is highest (1.59) at the upper end of that range. Within 1.5 eV of the Fermi level it is lowest (0.077) at the lower end of that range."]}, "run_times": {"this_property": ["Our DFT code, r²SCAN single point with density of states (4 atoms, 9×9×9 k-mesh, 17×17×17 k-mesh for the density of states): 25 s on 4 vCPUs (Intel Xeon)."]}}